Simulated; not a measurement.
{"formula": "HfVSb", "space_group": "I4/mmm", "property": "relaxed structure and formation energy", "method": {"name": "r²SCAN", "program": "dft", "known_error": "On magnetic metals in our tests, it missed measured formation enthalpies by 0.08 eV per atom and volumes by 2% on average. Its competing phases and elements may have used any of our builds. Put on one zero, their energies agreed within 0.13 meV per atom in nine of ten, but about one magnetic run in fifty ended in another state."}, "notes": ["A learned potential took the relaxation's first steps, and DFT finished it. No distortion of lower symmetry was looked for, except any that an order of spins or orbitals brings, so the crystal may be unstable against one.", "The values with spin–orbit coupling rest on a further run, with no atom moved and the spins started along c. All the others leave it out.", "The hull is built from a list of measured and predicted phases of these elements, in the same method. Most of those were relaxed by a learned potential and then loosely by DFT, which in a few left the potential's cell as it was.", "In our tests the cohesive energies of 22 transition metals missed by 0.4 eV per atom on average, and a compound carries its elements' errors in proportion.", "The states at the Fermi level are averaged over about 0.1 eV.", "The formation energy is relative to hcp Hf, bcc V and rhombohedral Sb."], "caution": "Some of these results are doubtful; see the notes after them.", "values": {"formation_energy_eV_per_atom": -0.428, "energy_above_hull_meV_per_atom": 12, "cohesive_energy_eV_per_atom": 4.95, "band_gap_eV": 0.0, "states_at_fermi_level_per_eV_per_atom": 0.49, "unenhanced_sommerfeld_coefficient_mJ_per_K2_per_mol_of_atoms": 1.16, "density_g_per_cm3": 10.06, "volume_Å3_per_atom": 19.32, "magnetic_order": "antiferromagnetic", "kind_of_order_is_decided_in_this_method": true, "net_moment_μB_per_formula_unit": 0.0, "formation_energy_with_spin_orbit_eV_per_atom": -0.427, "band_gap_with_spin_orbit_eV": 0.0, "states_at_fermi_level_with_spin_orbit_per_eV_per_atom": 0.48, "dimensions_of_bonding": 3, "is_polar": false, "nearest_neighbours_Å": {"V–Sb": 2.77, "Hf–Sb": 2.88}, "neighbours": {"Hf": "5 Sb (4 at 2.88 and 1 at 2.90 Å), 4 V at 3.08 Å and 4 Hf at 3.77 Å", "V": "4 Sb at 2.77 Å, 4 V at 2.85 Å and 4 Hf at 3.08 Å [cuboctahedron]", "Sb": "4 V at 2.77 Å and 5 Hf (4 at 2.88 and 1 at 2.90 Å)"}, "shortest_distances_of_other_pairs_Å": {"Sb–Sb": 3.8}, "lowest_mixture_of_other_formulas": [{"formula": "Hf5Sb3", "space_group": "I4/mcm", "share_of_atoms": 0.444, "formation_energy_eV_per_atom": -0.557, "structure_is_by_analogy": true}, {"formula": "V3Sb", "space_group": "Pm-3n", "share_of_atoms": 0.444, "formation_energy_eV_per_atom": -0.278, "structure_is_from": "the Materials Project"}, {"formula": "HfSb", "space_group": "Cmcm", "share_of_atoms": 0.111, "formation_energy_eV_per_atom": -0.624, "structure_is_from": "the Materials Project"}], "energy_above_that_mixture_meV_per_atom": 12}, "structure": {"cell": {"a": 4.031, "c": 14.268}, "sites": [["Hf", "4e", 0, 0, 0.1636], ["V", "4c", 0, 0.5, 0], ["Sb", "4e", 0, 0, 0.367]], "relaxed_in": "r²SCAN", "before_relaxation": {"source": "a guess, made by putting other elements into a structure that a learned potential had relaxed, and scaling its cell", "space_group": "I4/mmm", "cell": {"a": 3.984, "c": 14.756}, "sites": [["Hf", "4e", 0, 0, 0.1695], ["V", "4c", 0, 0.5, 0], ["Sb", "4e", 0, 0, 0.3706]]}}, "notes_on_the_results": {"notes": ["Another structure of this formula, one built by analogy with a form of HfVP, in space group Pnma, lies 2 meV per atom above the crystal, which counts as a tie, and has nearly the same volume.", "Only some starts reach its moments, and DFT often gives such a metal moments that the real one lacks, so this one's may not be real."]}, "run_times": {"relaxation_and_ground_state": ["The learned potential PET-OMat, first guess at the structure, which DFT may not use (6 atoms): 10 s on 4 vCPUs (AMD EPYC).", "r²SCAN single point, 18 runs: from 7 s (6 atoms, 288 k-points, light settings) to 53 s (12 atoms, 144 k-points, spin-polarised, light settings) on 4 vCPUs (AMD EPYC), summing to 6.7 min.", "r²SCAN single point, 3 runs (spin-polarised, light settings): from 18 s (24 atoms, 72 k-points) to 31 s (12 atoms, 144 k-points) on 16 vCPUs (AMD EPYC), summing to 72 s.", "r²SCAN relaxation, 2 runs (6 atoms, 400 k-points, 7 steps): 22 to 24 s each on 4 vCPUs (AMD EPYC).", "r²SCAN relaxation (6 atoms, 400 k-points, spin-polarised, 8 steps): 20 s on 16 vCPUs (AMD EPYC).", "r²SCAN single point with band energies (6 atoms, 800 k-points, bands at 296 k-points, spin-polarised): 29 s on 16 vCPUs (AMD EPYC).", "r²SCAN single point with density of states (6 atoms, 147 k-points, 1,176-point k-mesh for the density of states, spin-polarised): 16 s on 16 vCPUs (AMD EPYC).", "r²SCAN+SOC single point with density of states (6 atoms, 147 k-points, 1,176-point k-mesh for the density of states): 20 s on 16 vCPUs (AMD EPYC).", "Together these used 72 vCPU-minutes."]}}